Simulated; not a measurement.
{"formula": "GdIrBr6", "space_group": "C2", "property": "band gap", "method": {"name": "HSE06, without phonons or spin–orbit coupling, but for the values that name the coupling", "program": "dft", "known_error": "In our tests on nine compounds of Pd, Pt or Ir without moments, none an oxide, fluoride or chloride, HSE06 missed the measured gap by 0.3 eV on average, either way."}, "notes": ["The least direct gap is taken within one spin.", "HSE06's band edges were sought on its k-mesh, at points where the ground state's bands lie at or near their edges, and where its own levels pointed to a narrower gap. So a place that symmetry doesn't fix is usually taken from those bands, and is only rough.", "That is with the moments along c, and is only an estimate, since a magnet's band edges may be other states in the two methods.", "Coordinates of k are in the reciprocal axes of the conventional cell.", "The remaining notes are on the crystal's structure and ground state.", "r²SCAN+rVV10 can choose the wrong magnetic order, or give one to a crystal that really has none."], "caution": "The crystal's structure or ground state is in some doubt; see the notes after the results.", "structure": {"cell": {"a": 6.617, "b": 11.421, "c": 6.64, "beta": 109.1}, "sites": [["Gd", "2a", 0, 0, 0], ["Ir", "2a", 0, 0.332, 0], ["Br", "4c", 0.2258, 0.3258, 0.7611], ["Br", "4c", 0.2216, 0.4866, 0.2438], ["Br", "4c", 0.2385, 0.1842, 0.2473]], "relaxed_in": "r²SCAN+rVV10", "starting_structure": "a calculated one from the Open Quantum Materials Database"}, "values": {"band_gap_eV": 3.04, "gap_type": "between opposite spins", "valence_top_at": "near k = (0.44, 0.07, −0.52)", "conduction_bottom_at": "zone-boundary point k = (0, 1, 0.5)", "least_direct_gap_eV": 3.19, "least_direct_gap_at": "zone-boundary point k = (0, 1, 0.5)", "band_gap_with_spin_orbit_eV": 2.95}, "ground_state": {"method": "r²SCAN+rVV10", "program": "dft", "energy_above_hull_meV_per_atom": 50, "band_gap_eV": 1.96, "band_gap_with_spin_orbit_eV": 1.87, "magnetic_order": "ferromagnetic", "kind_of_order_is_decided_in_this_method": false}, "notes_on_the_results": {"notes": ["The valence top is in the majority spin, and the conduction bottom in the other.", "The gap with spin–orbit coupling is HSE06's, less the 0.09 eV that the coupling takes from the gap in r²SCAN+rVV10 on this structure.", "The remaining notes are on the crystal's structure and ground state.", "The magnetic order is undecided, since the lowest states are too close to rank with confidence."]}, "run_times": {"this_property": ["HSE06 single point with band energies (8 atoms, 36 k-points, bands at 5 k-points, spin-polarised): 62 s on 16 vCPUs (Intel Xeon)."]}}